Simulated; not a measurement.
{"formula": "Y3Au2Ga3", "space_group": "Cmcm", "property": "relaxed structure and formation energy", "method": {"name": "r²SCAN", "program": "our DFT code", "known_error": "On alloys and other crystals with few anions or none in our tests, it missed measured formation enthalpies by 0.05 eV per atom and volumes by 1.5% on average. Its competing phases and elements may have used any of our builds. Put on one zero, their energies agreed within 0.13 meV per atom in nine of ten, but about one magnetic run in fifty ended in another state."}, "notes": ["A learned potential took the relaxation's first steps, and DFT finished it. No distortion of lower symmetry was looked for, except any that an order of spins or orbitals brings, so the crystal may be unstable against one.", "The values with spin–orbit coupling rest on a further run, with no atom moved. All the others leave it out. In our tests on six compounds, our DFT code and VASP differed by 0.01 eV per atom on average in the coupling's effect on the formation energy.", "The hull is built from a list of measured and predicted phases of these elements, in the same method. Most of those were relaxed by a learned potential and then loosely by DFT, which in a few left the potential's cell as it was.", "In our tests the cohesive energies of 22 transition metals missed by 0.4 eV per atom on average, and a compound carries its elements' errors in proportion.", "The states at the Fermi level are averaged over about 0.1 eV.", "A label such as Y1 counts that element's sites, in the structure's order.", "The formation energy is relative to hcp Y (ferromagnetic in r²SCAN, unlike the real metal; the moments lower that metal by about 40 meV per Y atom), fcc Au and α-Ga.", "Our list of phases has no other structure of this formula, so none was compared."], "values": {"formation_energy_eV_per_atom": -0.862, "energy_above_hull_meV_per_atom": 20, "cohesive_energy_eV_per_atom": 4.33, "band_gap_eV": 0.0, "states_at_fermi_level_per_eV_per_atom": 0.42, "unenhanced_sommerfeld_coefficient_mJ_per_K2_per_mol_of_atoms": 1.0, "density_g_per_cm3": 8.43, "volume_Å3_per_atom": 21.41, "magnetic_order": "none", "formation_energy_with_spin_orbit_eV_per_atom": -0.885, "band_gap_with_spin_orbit_eV": 0.0, "states_at_fermi_level_with_spin_orbit_per_eV_per_atom": 0.43, "dimensions_of_bonding": 3, "is_polar": false, "nearest_neighbours_Å": {"Au–Ga": 2.59, "Y–Ga": 3.04}, "neighbours": {"Y1": "5 Ga (1 at 3.04, 2 at 3.15 and 2 at 3.16 Å), 4 Au at 3.14 Å and 2 Y at 3.54 Å", "Y2": "7 Ga at 3.07 to 3.30 Å, 4 Au (1 at 3.08, 2 at 3.13 and 1 at 3.32 Å) and 1 Y at 3.54 Å", "Au": "4 Ga (2 at 2.59, 1 at 2.67 and 1 at 2.88 Å) and 6 Y at 3.08 to 3.32 Å", "Ga1": "2 Au at 2.67 Å (106° apart) and 7 Y (1 at 3.04, 4 at 3.08 and 2 at 3.16 Å)", "Ga2": "3 Au (2 at 2.59 and 1 at 2.88 Å), 1 Ga at 2.59 Å and 6 Y at 3.07 to 3.30 Å"}, "shortest_distances_of_other_pairs_Å": {"Au–Au": 3.94}, "lowest_mixture_of_other_formulas": [{"formula": "YAuGa", "space_group": "Imm2", "share_of_atoms": 0.75, "formation_energy_eV_per_atom": -0.921, "structure_is_by_analogy": true}, {"formula": "YGa", "space_group": "Cmcm", "share_of_atoms": 0.25, "formation_energy_eV_per_atom": -0.764, "structure_is_from": "the Materials Project"}], "energy_above_that_mixture_meV_per_atom": 20}, "structure": {"cell": {"a": 4.409, "b": 10.595, "c": 14.665}, "sites": [["Y", "4c", 0, 0.136, 0.25], ["Y", "8f", 0, 0.4067, 0.1089], ["Au", "8f", 0, 0.3023, 0.6046], ["Ga", "4c", 0, 0.8492, 0.25], ["Ga", "8f", 0, 0.1118, 0.0359]], "relaxed_in": "r²SCAN", "before_relaxation": {"source": "a calculated one from the Alexandria database", "space_group": "Cmcm", "cell": {"a": 4.438, "b": 10.682, "c": 14.709}, "sites": [["Y", "4c", 0, 0.138, 0.25], ["Y", "8f", 0, 0.4093, 0.1096], ["Au", "8f", 0, 0.2996, 0.6044], ["Ga", "4c", 0, 0.8533, 0.25], ["Ga", "8f", 0, 0.1116, 0.0362]]}}, "notes_on_the_results": {"notes": ["The relaxed crystal is itself among the listed phases, one from Alexandria.", "No lower state came from starting with parallel or opposed spins."]}, "run_times": {"relaxation_and_ground_state": ["The learned potential PET-MAD, first guess at the structure, which DFT may not use (16 atoms): 11 s on 4 vCPUs (Intel Xeon).", "Our DFT code, r²SCAN single point, 3 runs (16 atoms): from 14 s (128 k-points, light settings) to 27 s (30 k-points, spin-polarised) on 4 vCPUs (AMD EPYC), summing to 59 s.", "Our DFT code, r²SCAN single point, 9 runs: from 11 s (16 atoms, 120 k-points, spin-polarised, light settings) to 47 s (32 atoms, 64 k-points, spin-polarised, light settings) on 16 vCPUs (AMD EPYC), summing to 3.1 min.", "Our DFT code, r²SCAN relaxation (16 atoms, 120 k-points, 6 steps): 22 s on 16 vCPUs (AMD EPYC).", "Our DFT code, r²SCAN single point with band energies (16 atoms, 180 k-points, bands at 147 k-points): 23 s on 16 vCPUs (AMD EPYC).", "Our DFT code, r²SCAN single point with density of states (16 atoms, 54 k-points, 432-point k-mesh for the density of states): 19 s on 16 vCPUs (AMD EPYC).", "Our DFT code, r²SCAN+SOC single point with density of states (16 atoms, 54 k-points, 432-point k-mesh for the density of states): 56 s on 16 vCPUs (AMD EPYC).", "Together these used 86 vCPU-minutes."]}}